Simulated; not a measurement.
{"formula": "Bi3AlSb2O11", "space_group": "Pc", "property": "refractive index and optical absorption", "method": {"name": "r²SCAN with spin–orbit coupling, by independent particles, with the shift that would give HSE06's gap without the coupling, and without excitons, local fields or phonons", "program": "dft", "known_error": "In our tests it missed 15 measured gaps of compounds of Tl, Pb or Bi by 0.4 eV on average, mostly too low, and eight refractive indices were 4% too high."}, "notes": ["Each transition is smeared by 0.1 eV, which limits how well an onset is placed.", "The remaining notes are on the crystal's structure and ground state.", "With spin–orbit coupling a gap in r²SCAN is usually too narrow, so it needn't be nearer the real one than the gap without."], "caution": "The crystal's structure or ground state is in some doubt; see the notes after the results.", "values": {"refractive_index_at_long_wavelengths": 2.23, "electronic_permittivity": 4.98, "refractive_index_at_589_nm": 2.31, "refractive_index_at_589_nm_by_polarisation": {"at 27° from c": 2.3, "along b": 2.31, "at 18° from a": 2.31}, "birefringence_at_long_wavelengths": 0.011, "birefringence_at_589_nm": 0.014, "abbe_number": 23, "onset_of_direct_absorption_at_1_per_μm_eV": 4.03, "onset_above_band_gap_eV": 0.11, "onset_of_direct_absorption_at_10_per_μm_eV": 4.45, "direct_absorption_at_589_nm_per_μm": 0, "efficiency_of_an_ideal_solar_cell_0.5_μm_thick_by_direct_absorption_percent": 0.0}, "structure": {"cell": {"a": 9.433, "b": 9.49, "c": 13.389, "beta": 134.95}, "sites": [["Bi", "2a", 0, -0.0121, 0], ["Bi", "2a", 0.029, 0.3617, 0.1106], ["Bi", "2a", 0.2232, 0.0876, 0.3558], ["Bi", "2a", 0.4763, 0.486, 0.9782], ["Bi", "2a", 0.6971, 0.1396, 0.1065], ["Bi", "2a", 0.9997, 0.397, 0.3561], ["Al", "2a", 0.1549, 0.2556, 0.7386], ["Al", "2a", 0.3287, 0.2491, 0.07], ["Sb", "2a", 0.4868, 0.409, 0.7302], ["Sb", "2a", 0.4869, 0.0914, 0.7299], ["Sb", "2a", 0.6446, 0.2518, 0.3855], ["Sb", "2a", 0.8476, 0.2464, 0.7378], ["O", "2a", 0.0489, 0.2463, 0.9474], ["O", "2a", 0.2008, 0.348, 0.3356], ["O", "2a", 0.2722, 0.0981, 0.7267], ["O", "2a", 0.2848, 0.4082, 0.7385], ["O", "2a", 0.3237, 0.0414, 0.0714], ["O", "2a", 0.3369, 0.4588, 0.0711], ["O", "2a", 0.3506, 0.2505, 0.5922], ["O", "2a", 0.3475, 0.2574, 0.2227], ["O", "2a", 0.3626, 0.2587, 0.9457], ["O", "2a", 0.6277, 0.2493, 0.5246], ["O", "2a", 0.6171, 0.244, 0.2223], ["O", "2a", 0.6298, 0.2495, 0.8686], ["O", "2a", 0.6492, 0.0394, 0.3903], ["O", "2a", 0.6544, 0.4616, 0.3918], ["O", "2a", 0.6992, 0.407, 0.7284], ["O", "2a", 0.704, 0.0875, 0.7334], ["O", "2a", 0.7866, 0.3557, 0.1289], ["O", "2a", 0.9395, 0.2414, 0.5275], ["O", "2a", 0.9887, 0.1412, 0.1309], ["O", "2a", 0.984, 0.1525, 0.3352], ["O", "2a", 1.0029, 0.3877, 0.7416], ["O", "2a", 1.0153, 0.1124, 0.7441]], "relaxed_in": "r²SCAN", "starting_structure": "a calculated one from the Materials Project"}, "ground_state": {"method": "r²SCAN", "program": "dft", "energy_above_hull_meV_per_atom": 5, "magnetic_order": "none"}, "notes_on_the_results": {"notes": ["Every transition is moved up by 0.82 eV, which without the coupling would make the least direct gap 4.36 eV, as in HSE06. The coupling narrows r²SCAN's least direct gap by 0.43 eV, to 3.11 eV, which the shift makes 3.93 eV. It narrows r²SCAN's band gap by 0.37 eV, and the same change turns the 4.29 eV in HSE06 into 3.92 eV.", "The polarisations' onsets lie close together: their spread, from where one reaches 1 per μm to where all do, is 0.03 eV.", "Up to 11 eV, the mean ε₂, smoothed by 0.1 eV, has peaks of 5.6 at 6.2 eV and 5.6 at 7.6 eV.", "Without the coupling, by the same functional and shift, absorption would reach 1 per μm at 4.40 eV, which is 0.11 eV above its band gap of 4.29 eV; the index at 589 nm would be 2.25; the Abbe number would be 27.9; a film's efficiency would be 0.0%.", "The remaining notes are on the crystal's structure and ground state.", "The ground state's band edges weren't searched for again with spin–orbit coupling, so its gap with that may be too wide.", "Without spin–orbit coupling, a wide gap in r²SCAN of an oxide of Bi is typically within about 10% of the measured edge of absorption."]}, "run_times": {"this_property": ["r²SCAN single point (68 atoms, 16 k-points): 18 s on 16 vCPUs (Intel Xeon).", "HSE06 single point with band energies (68 atoms, 8 k-points, bands at 6 k-points): 3.0 min on 32 vCPUs (AMD EPYC).", "r²SCAN+SOC single point with band energies (68 atoms, 16 k-points, with a search for the band edges over many further k-points): 5.0 min on 16 vCPUs (Intel Xeon).", "r²SCAN+SOC single point with independent-particle optics (68 atoms, 16 k-points, 128-point k-mesh for the optics, 952 bands): 31 min on 16 vCPUs (Intel Xeon).", "r²SCAN single point with independent-particle optics, 2 runs (68 atoms, 476 bands): 4.1 min (3×3×3 k-mesh, k·p interpolation between the k-points) and 5.6 min (16 k-points, 128-point k-mesh for the optics) on 16 vCPUs (Intel Xeon).", "Together these used 14 vCPU-hours."]}}